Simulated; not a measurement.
{"formula": "NaLiCaBr4", "space_group": "Imma", "property": "band gap", "method": {"name": "HSE06, without phonons or spin–orbit coupling, but for the values that name the coupling", "program": "dft"}, "notes": ["The change that spin–orbit coupling makes to the gap is from HSE06 made self-consistent with it."], "values": {"band_gap_eV": 5.78, "gap_type": "direct", "valence_top_at": "Γ", "conduction_bottom_at": "Γ", "least_direct_gap_eV": 5.78, "band_gap_with_spin_orbit_eV": 5.65, "least_direct_gap_with_spin_orbit_eV": 5.65}, "structure": {"cell": {"a": 8.132, "b": 8.394, "c": 11.669}, "sites": [["Na", "4c", 0.25, 0.25, 0.25], ["Li", "4e", 0, 0.25, 0.6393], ["Ca", "4a", 0, 0, 0], ["Br", "8h", 0, 0.0036, 0.2451], ["Br", "8i", 0.2466, 0.25, 0.9985]], "relaxed_in": "r²SCAN+rVV10", "starting_structure": "a calculated one from the Alexandria database"}, "ground_state": {"method": "r²SCAN+rVV10", "program": "dft", "energy_above_hull_meV_per_atom": 12, "band_gap_eV": 5.18, "magnetic_order": "none"}, "notes_on_the_results": {"on_the_method": {"known_error": "In our tests on ten ionic halides to which it gave 4 to 6 eV, HSE06 was 1.1 to 2.6 eV narrower than the measured band gap."}}, "run_times": {"this_property": ["HSE06 single point with band energies, 2 runs (14 atoms): 14 s (2×2×2 k-mesh, bands at 1 k-point) and 15 s (16 k-points, bands at 3 k-points) on 16 vCPUs (Intel Xeon).", "r²SCAN+SOC single point with band energies (14 atoms, 16 k-points, with a search for the band edges over many further k-points): 19 s on 16 vCPUs (Intel Xeon).", "HSE06+SOC single point (14 atoms, 2×2×2 k-mesh): 40 s on 16 vCPUs (Intel Xeon).", "r²SCAN single point, 2 runs (14 atoms): 12 s (3×3×3 k-mesh) and 21 s (5×5×5 k-mesh) on 4 vCPUs (Intel Xeon).", "r²SCAN single point with band energies (14 atoms, 3×3×3 k-mesh, bands at 55 k-points): 8 s on 16 vCPUs (Intel Xeon).", "r²SCAN single point with band energies (14 atoms, 3×3×3 k-mesh, bands at 4 k-points): 11 s on 4 vCPUs (Intel Xeon).", "Together these used 29 vCPU-minutes."]}}